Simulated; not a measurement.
{"formula": "SrPtAuGa2", "space_group": "P4/nmm", "property": "Bader charges", "method": {"name": "r²SCAN, with Bader's analysis of the density", "program": "our DFT code", "known_error": "In our tests on over 100 crystals, our DFT code's and VASP's mean charges of an element differed by 0.01 e in the median, and by about 0.3 e at most, in perchlorates, where our DFT code's match a calculation with all the electrons."}, "notes": ["Sites are numbered by element in the order of the structure's list, and are given only where an element's atoms differ by 0.05 e or more.", "A Bader charge is not an oxidation state: in a salt it's usually smaller, and in an alloy it also counts how the atoms share the space.", "Our own script averages the atoms' charges, and gives any maximum of the density on a bond between two like atoms of a non-metal or metalloid to those atoms.", "Electrons between the atoms, as in an electride, count as an atom's unless the density has a maximum there.", "The values leave out spin–orbit coupling."], "values": {"mean_charges_e": {"Sr": 1.45, "Pt": -1.43, "Au": -0.86, "Ga": 0.42}, "charges_of_unlike_sites_e": {"Ga1": 0.46, "Ga2": 0.39}, "mean_basin_volumes_Å3": {"Sr": 18.3, "Pt": 27.8, "Au": 25.2, "Ga": 15.9}}, "structure": {"origin_choice": 2, "cell": {"a": 4.503, "c": 10.157}, "sites": [["Sr", "2c", 0.25, 0.25, 0.2524], ["Pt", "2c", 0.25, 0.25, 0.6208], ["Au", "2a", 0.75, 0.25, 0], ["Ga", "2b", 0.75, 0.25, 0.5], ["Ga", "2c", 0.25, 0.25, 0.8654]], "relaxed_in": "r²SCAN", "starting_structure": "a calculated one from the Open Quantum Materials Database"}, "ground_state": {"method": "r²SCAN", "program": "our DFT code", "energy_above_hull_meV_per_atom": 0, "magnetic_order": "none"}, "run_times": {"this_property": ["Our DFT code, r²SCAN single point with Bader charges (10 atoms, 432 k-points): 28 s on 4 vCPUs (AMD EPYC)."]}}